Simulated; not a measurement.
{"formula": "Li3N", "space_group": "P6/mmm", "property": "the elastic constants, and the bulk, shear and Young's moduli, in a hybrid", "method": {"name": "small strains in a hybrid, starting from the crystal as relaxed in HSEsol", "program": "dft", "run_in": "HSEsol", "as_run": ["There are no elastic constants in HSEsol. A strained cell's energy doesn't fit a stress that is linear in the strain, as happens near an instability. That was in r²SCAN at the hybrid's lattice, where the cells are first relaxed, so none was run in the hybrid."], "in_general": "The crystal is strained slightly along each independent direction, in the hybrid that relaxed it and its own magnetic order. Each cell's atoms are relaxed on a coarse k-mesh, and r²SCAN's change of stress on a fine one corrects for that, except in a magnetic or correlated insulator, or where a strain nearly closes r²SCAN's gap. The moduli are Hill's means at 0 K. The DFT code relaxes the crystal and each strained cell's atoms, and gives the stresses. Our own scripts combine them and fit the constants."}, "values": {"bulk_modulus_in_GPa": null, "shear_modulus_in_GPa": null, "Young's_modulus_in_GPa": null}, "structure": {"cell": {"a": 3.576, "c": 3.825}, "sites": [["Li", "1a", 0, 0, 0], ["Li", "2d", "1/3", "2/3", 0.5], ["N", "1b", 0, 0, 0.5]], "relaxed_in": "HSEsol", "starting_structure": "a measured one from the Crystallography Open Database"}, "notes_on_the_results": {"notes": ["There are no elastic constants in HSEsol. A strained cell's energy doesn't fit a stress that is linear in the strain, as happens near an instability. That was in r²SCAN at the hybrid's lattice, where the cells are first relaxed, so none was run in the hybrid."]}, "run_times": {"this_calculation": ["r²SCAN relaxation in a fixed cell for the elastic constants, 5 runs (4 atoms, 8×8×8 k-mesh): from 2 s (1 step) to 27 s (12 steps) on 4 vCPUs (Intel Xeon), summing to 58 s."]}}